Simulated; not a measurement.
{"molecule": "TiF4(thf)", "what": "How tetrafluoro(tetrahydrofuran)titanium ionises, takes up an electron and breaks into ions, in the gas", "formula": "C4H8F4OTi", "ligands": {"thf": "tetrahydrofuran"}, "about": "Each species is calculated as one molecule in vacuum, in its lowest form found. Molecules are chosen to fill series, and some have never been made.", "series": ["The ions of MF4(thf), in the gas", "The ions of TiF4L (L neutral), in the gas", "Ions by the loss of F from MF4(thf), in the gas", "Ions by the loss of F from TiF4L (L neutral), in the gas", "Ions by the loss of thf from MF4(thf), in the gas", "Ions by the loss of L from TiF4L (L neutral), in the gas"], "method": {"program": "PySCF 2.15.1, with density fitting. Our own code converges most of its orbitals, by direct minimisation, moves the atoms, and does some of its sums in a faster order.", "structures": "Relaxed in ωB97X-D3(BJ) and def2-TZVP (def2-SVP on C and H past 12 atoms), with core potentials beyond Kr, and with diffuse s and p functions for an anion. Differences of its forces gave the harmonic vibrations. Hirshfeld's charges and spins rest on spherical, spin-restricted Hartree–Fock atoms in their ground configurations, with fractional fillings.", "search": "A neutral's shapes, conformers and spins were searched with the learned potential OrbMol-v2, and then with DFT. Each ion was relaxed in its likely spins, first in def2-SVP, from the neutral's structure, from forms that the potential proposed and, with up to 8 atoms, from stretched and bent ones. It's the lowest form that any start reached, even if its bonds changed. Other isomers weren't searched for, and may lie lower. For TiF3(thf)⁻, a low form with other bonds that the search had passed over was then tried in ωB97M-V. Whatever its spin, such a further form is given only if, with the shared terms, it's over 0.05 eV below the first in ωB97M-V, and below it in another functional too.", "energies": "Differences of single points on those structures, with all electrons and scalar relativity (X2C), in x2c-TZVPPall with diffuse s, p and d functions (on H, x2c-TZVPall with a diffuse s). Each electronic state is the lowest found in ωB97X-D3(BJ), and the other methods start from it. Open shells are unrestricted, and so is a singlet where that was found to lower it. The main method is ωB97M-V, whose VV10 term is added after convergence, and B2GP-PLYP is a double hybrid. Each species has the spin that is lowest in ωB97M-V, unless all three other functionals put another lower. PBE0, and r²SCAN more so, tend to spread a hole or an extra electron too widely, which makes such ions too stable. An anion counts only if it holds its electron, in ωB97M-V and at its own structure, since the energy of one that doesn't depends on the basis.", "shared_terms": "Every method's value includes the same spin–orbit shift, from two-component X2C with Boettger's screening, in a split-valence basis, with 30% exact and 70% non-collinear Slater exchange, whose spin part is scaled where a transition metal's spin would otherwise change. In tests that scaling itself lowered a state by up to 0.14 eV (2% of an ionisation energy), and which states had it isn't recorded. The shift can also miss much of a degenerate level's lowering, which matters most in small radicals of heavy metals. Adiabatic values and thresholds are for 0 K, with the same unscaled zero-point energies. Vertical ones have none. An affinity is positive where the anion lies below the neutral.", "neutrals_whose_search_was_refined_in_PBE0-D3(BJ)_in_dft": ["TiF4(thf)", "TiF4", "THF"]}, "checks_against_measurements": ["On 24 measured vertical ionisation energies of transition metals' compounds (d⁰ and d¹⁰ halides and oxides, metallocenes and two carbonyls), ωB97M-V is off by a mean of 0.22 eV (2.3%), which passes the limit of 5% that was set beforehand, as do its trends. It had no case like this one, so this counts as unchecked.", "On 23 measured adiabatic ionisation energies of transition metals' compounds (small oxides, carbonyls, Cp compounds and three monofluorides), ωB97M-V is off by a mean of 0.22 eV (2.9%), which passes the limit of 5% that was set beforehand, as do its trends. It had no case like this one, so this counts as unchecked.", "On 36 measured adiabatic electron affinities of transition metals' compounds (mostly oxides and carbonyls, with only two halides), ωB97M-V is off by a mean of 0.20 eV (9.8%), which passes the limit of 12% that was set beforehand, as do its trends. It had no case like this one, so this counts as unchecked.", "On 14 measured vertical detachment energies (two thirds of them of metal halides' closed-shell anions), ωB97M-V is off by a mean of 0.13 eV (2.7%), but that is too few to judge. It gave no value for 1 more. Its mean signed error is -2.0%, and its largest is 0.22 eV. Its differences between related molecules are 17% off, and 5 of the 5 that are clearly not zero have the right sign. The other methods' mean errors are PBE0-D3(BJ) 11.1% on 14, r²SCAN-D4 15.0% on 14, B2GP-PLYP-D3(BJ) 5.4% on 14, CCSD(T) 1.2% on 14.", "On 16 measured thresholds of dissociative ionisation (of halomethanes, three hydrides and three carbonyls), ωB97M-V is off by a mean of 0.25 eV (2.1%), which passes the limit of 3% that was set beforehand, as do its trends. It had no case like this one, so this counts as unchecked.", "Vertical affinities and the other thresholds have no check of their own."], "check_of_the_search": "120 of these molecules, of up to 25 atoms, were drawn at random and calculated again from other starts, with twice the search. Of 63 main-group ones, 59 kept their ionisation energies and adiabatic affinity within 0.05 eV (about 0.5% of an ionisation energy), and in 1 a value changed by over 0.2 eV or only one search found the ion. Of 57 with a transition metal, 54 kept their ionisation energies and adiabatic affinity within 0.05 eV (about 0.5% of an ionisation energy), and in none a value changed by over 0.2 eV or only one search found the ion.", "check_in_a_second_code": "Psi4 1.11 repeated ωB97M-V's single points for 56 small molecules drawn at random, from its own first guess and with no search for the electronic state. Of 99 adiabatic ionisation energies and affinities, 88 agree within 0.02 eV (about 0.2% of an ionisation energy, or 1% of an affinity), and 9 differ by over 0.1 eV. In 8 of those Psi4's total energies are the higher, as they would be if it stopped in a higher state. The median difference is 0.3 meV. ", "doubts": ["For 53 smaller compounds of Ti(IV), ωB97M-V's adiabatic affinities were a median 0.24 eV (14%) above CCSD(T)'s, its covalent bond energies 0.31 eV (8%) below, and its thresholds of attachment 0.37 eV (15%) below. The double hybrid's medians were within about 0.1 eV.", "Some of these results are doubtful; see the notes after them."], "ionisation": {"vertical_ionisation_energy": {"eV": {"ωB97M-V": 11.17, "PBE0-D3(BJ)": 10.96, "r²SCAN-D4": 10.71, "B2GP-PLYP-D3(BJ)": 11.27}, "agreement": "They agree on its sign, and span 0.56 eV (5% of ωB97M-V's).", "of_which_eV": {"spin–orbit": 0.0}}, "adiabatic_ionisation_energy": {"the_ion_is": "loosely held pieces", "eV": {"ωB97M-V": 9.75, "PBE0-D3(BJ)": 9.51, "r²SCAN-D4": 9.44, "B2GP-PLYP-D3(BJ)": 9.88}, "agreement": "They agree on its sign, and span 0.44 eV (5% of ωB97M-V's).", "of_which_eV": {"zero-point": -0.13, "spin–orbit": 0.0}}, "the_ion's_relaxation_from_the_neutral's_structure_in_ωB97M-V_eV": -1.29, "the_orbital_that_is_emptied_in_ωB97M-V": {"percent_on": {"O 2p": 62, "H 1s": 19, "C 2p": 14}, "rms_radius_Å": 1.5, "without_that_electron_it_is_a": "doublet"}, "notes": ["TiF4(thf)⁺ has 1 stretched or broken Ti–O bond (4.13 Å). Without the long bond, its pieces are TiF4 (Hirshfeld charge +0.06) and C4H8O (Hirshfeld charge +0.94).", "A spectrum is unlikely to show the adiabatic value, since that form is so unlike the neutral, and a barrier may lie between them."]}, "attachment": {"vertical_electron_affinity": {"eV": {"ωB97M-V": 0.28, "PBE0-D3(BJ)": 0.29, "r²SCAN-D4": 0.26, "B2GP-PLYP-D3(BJ)": 0.15}, "agreement": "They agree on its sign, and span 0.14 eV (50% of ωB97M-V's).", "of_which_eV": {"spin–orbit": 0.01}}, "adiabatic_electron_affinity": {"eV": {"ωB97M-V": 1.33, "PBE0-D3(BJ)": 1.11, "r²SCAN-D4": 0.69, "B2GP-PLYP-D3(BJ)": 1.17}, "agreement": "They agree on its sign, and span 0.64 eV (48% of ωB97M-V's).", "of_which_eV": {"zero-point": 0.07, "spin–orbit": 0.0}}, "anion's_vertical_detachment_energy": {"eV": {"ωB97M-V": 2.31, "PBE0-D3(BJ)": 2.12, "r²SCAN-D4": 1.58, "B2GP-PLYP-D3(BJ)": 2.13}, "agreement": "They agree on its sign, and span 0.73 eV (32% of ωB97M-V's).", "of_which_eV": {"spin–orbit": 0.0}}, "the_ion's_relaxation_from_the_neutral's_structure_in_ωB97M-V_eV": -0.99, "the_extra_electron's_orbital_in_the_relaxed_anion_in_ωB97M-V": {"percent_on": {"Ti 3d": 75, "F 2p": 13, "beyond the free atoms' filled and partly filled shells": 11}, "rms_radius_Å": 1.1, "without_that_electron_it_is_a": "singlet"}}, "breaking": {"a_threshold_is": "The least energy that an electron has to bring, for two parts at rest in their lowest forms. An ion can appear later than that, since no barrier or rate of breaking is calculated, and attachment happens only at the molecule's resonances, which aren't calculated either. A negative threshold means that the step gives out energy. To break a bond into neutrals or an ion pair, an electron usually has to excite the molecule first, which can take several eV more than the energy given. Only the breaks that are listed were calculated, and another, such as one within a ligand or the loss of H2 or HX, may need less.", "breaks": [{"parts": [{"species": "TiF3(thf)", "name": "trifluoro(tetrahydrofuran)titanium", "spins": {"TiF3(thf)": "doublet", "TiF3(thf)⁺": "singlet", "TiF3(thf)⁻": "singlet"}, "in_ωB97M-V_eV": {"adiabatic ionisation energy": 6.83, "adiabatic electron affinity, to TiF3(thf)⁻ (as loosely held pieces)": 0.3}, "notes": ["TiF3(thf)⁻ has 1 stretched or broken Ti–O bond (5.11 Å). Without the long bond, its pieces are TiF3 (Hirshfeld charge -0.89) and C4H8O (Hirshfeld charge -0.11)."]}, {"species": "F", "name": "fluorine atom", "spins": {"F": "doublet", "F⁺": "triplet", "F⁻": "singlet"}, "in_ωB97M-V_eV": {"adiabatic ionisation energy": 17.43, "adiabatic electron affinity": 3.34}}], "thresholds": [{"bond dissociation energy at 0 K": "TiF4(thf) → TiF3(thf) + F", "eV": {"ωB97M-V": 5.25, "PBE0-D3(BJ)": 5.27, "r²SCAN-D4": 5.86, "B2GP-PLYP-D3(BJ)": 5.36}, "agreement": "They agree on its sign, and span 0.61 eV (12% of ωB97M-V's).", "of_which_eV": {"zero-point": -0.11, "spin–orbit": 0.0}}, {"dissociative ionisation": "e⁻ + TiF4(thf) → TiF3(thf)⁺ + F + 2 e⁻", "eV": {"ωB97M-V": 12.07, "PBE0-D3(BJ)": 11.92, "r²SCAN-D4": 12.07, "B2GP-PLYP-D3(BJ)": 12.0}, "agreement": "They agree on its sign, and span 0.15 eV (1% of ωB97M-V's).", "of_which_eV": {"zero-point": -0.07, "spin–orbit": 0.0}, "dissociation_energy_of_TiF4(thf)⁺_into_these_in_ωB97M-V_eV": 2.32}, {"dissociative ionisation": "e⁻ + TiF4(thf) → TiF3(thf) + F⁺ + 2 e⁻", "eV": {"ωB97M-V": 22.68, "PBE0-D3(BJ)": 22.7, "r²SCAN-D4": 23.39, "B2GP-PLYP-D3(BJ)": 22.73}, "agreement": "They agree on its sign, and span 0.71 eV (3% of ωB97M-V's).", "of_which_eV": {"zero-point": -0.11, "spin–orbit": 0.0}, "dissociation_energy_of_TiF4(thf)⁺_into_these_in_ωB97M-V_eV": 12.93}, {"dissociative attachment": "e⁻ + TiF4(thf) → TiF3(thf)⁻ (as loosely held pieces) + F", "eV": {"ωB97M-V": 4.95, "PBE0-D3(BJ)": 5.08, "r²SCAN-D4": 5.59, "B2GP-PLYP-D3(BJ)": 5.29}, "agreement": "They agree on its sign, and span 0.64 eV (13% of ωB97M-V's).", "of_which_eV": {"zero-point": -0.17, "spin–orbit": 0.0}, "dissociation_energy_of_TiF4(thf)⁻_into_these_in_ωB97M-V_eV": 6.28}, {"dissociative attachment": "e⁻ + TiF4(thf) → TiF3(thf) + F⁻", "eV": {"ωB97M-V": 1.91, "PBE0-D3(BJ)": 2.05, "r²SCAN-D4": 2.58, "B2GP-PLYP-D3(BJ)": 2.01}, "agreement": "They agree on its sign, and span 0.67 eV (35% of ωB97M-V's).", "of_which_eV": {"zero-point": -0.11, "spin–orbit": 0.0}, "dissociation_energy_of_TiF4(thf)⁻_into_these_in_ωB97M-V_eV": 3.24}, {"ion pair": "e⁻ + TiF4(thf) → TiF3(thf)⁺ + F⁻ + e⁻", "eV": {"ωB97M-V": 8.74, "PBE0-D3(BJ)": 8.7, "r²SCAN-D4": 8.78, "B2GP-PLYP-D3(BJ)": 8.64}, "agreement": "They agree on its sign, and span 0.14 eV (2% of ωB97M-V's).", "of_which_eV": {"zero-point": -0.07, "spin–orbit": 0.0}}]}, {"parts": [{"species": "TiF4", "name": "titanium tetrafluoride", "spins": {"TiF4": "singlet", "TiF4⁺": "doublet", "TiF4⁻": "doublet"}, "in_ωB97M-V_eV": {"adiabatic ionisation energy": 14.38, "adiabatic electron affinity": 1.76}}, {"species": "THF", "name": "tetrahydrofuran", "spins": {"THF": "singlet", "THF⁺": "doublet"}, "in_ωB97M-V_eV": {"adiabatic ionisation energy": 9.22}, "notes": ["No form of THF⁻ was found that holds its electron and lies less than 1 eV above THF, in ωB97X-D3(BJ) and without zero-point energy."]}], "thresholds": [{"bond dissociation energy at 0 K": "TiF4(thf) → TiF4 + THF", "eV": {"ωB97M-V": 0.74, "PBE0-D3(BJ)": 0.67, "r²SCAN-D4": 0.74, "B2GP-PLYP-D3(BJ)": 0.78}, "agreement": "They agree on its sign, and span 0.11 eV (15% of ωB97M-V's).", "of_which_eV": {"zero-point": -0.07, "spin–orbit": 0.0}}, {"dissociative ionisation": "e⁻ + TiF4(thf) → TiF4⁺ + THF + 2 e⁻", "eV": {"ωB97M-V": 15.12, "PBE0-D3(BJ)": 14.98, "r²SCAN-D4": 15.05, "B2GP-PLYP-D3(BJ)": 15.19}, "agreement": "They agree on its sign, and span 0.21 eV (1% of ωB97M-V's).", "of_which_eV": {"zero-point": -0.11, "spin–orbit": 0.0}, "dissociation_energy_of_TiF4(thf)⁺_into_these_in_ωB97M-V_eV": 5.37}, {"dissociative ionisation": "e⁻ + TiF4(thf) → TiF4 + THF⁺ + 2 e⁻", "eV": {"ωB97M-V": 9.96, "PBE0-D3(BJ)": 9.72, "r²SCAN-D4": 9.65, "B2GP-PLYP-D3(BJ)": 10.11}, "agreement": "They agree on its sign, and span 0.46 eV (5% of ωB97M-V's).", "of_which_eV": {"zero-point": -0.16, "spin–orbit": 0.0}, "dissociation_energy_of_TiF4(thf)⁺_into_these_in_ωB97M-V_eV": 0.21}, {"dissociative attachment": "e⁻ + TiF4(thf) → TiF4⁻ + THF", "eV": {"ωB97M-V": -1.02, "PBE0-D3(BJ)": -0.9, "r²SCAN-D4": -0.41, "B2GP-PLYP-D3(BJ)": -0.85}, "agreement": "They agree on its sign, and span 0.61 eV (60% of ωB97M-V's).", "of_which_eV": {"zero-point": -0.13, "spin–orbit": 0.0}, "dissociation_energy_of_TiF4(thf)⁻_into_these_in_ωB97M-V_eV": 0.31}, {"ion pair": "e⁻ + TiF4(thf) → TiF4⁻ + THF⁺ + e⁻", "eV": {"ωB97M-V": 8.2, "PBE0-D3(BJ)": 8.15, "r²SCAN-D4": 8.5, "B2GP-PLYP-D3(BJ)": 8.48}, "agreement": "They agree on its sign, and span 0.35 eV (4% of ωB97M-V's).", "of_which_eV": {"zero-point": -0.22, "spin–orbit": 0.0}}]}], "notes": ["In ωB97M-V the lowest dissociative ionisation here is e⁻ + TiF4(thf) → TiF4 + THF⁺ + 2 e⁻, at 9.96 eV. It's the lowest in the other methods too.", "In ωB97M-V the lowest dissociative attachment here is e⁻ + TiF4(thf) → TiF4⁻ + THF, at -1.02 eV. It's the lowest in the other methods too."]}, "structures": [{"species": "TiF4(thf)", "spin": "singlet", "in_ωB97X-D3(BJ)": {"parts": [{"part": "Ti", "count": 1, "Hirshfeld_charge_e": 0.69}, {"part": "F", "count": 3, "distances_Å": {"Ti–F": 1.759}, "Hirshfeld_charge_e": -0.23}, {"part": "F", "count": 1, "distances_Å": {"Ti–F": 1.77}, "Hirshfeld_charge_e": -0.24}, {"part": "thf", "count": 1, "distances_Å": {"Ti–O": 2.219}, "Hirshfeld_charge_e": 0.25}], "angles_degrees": {"F–Ti–F": [98, 99, 116, 121], "F–Ti–O": [81, 82, 179]}, "zero_point_energy_eV": 3.536, "atoms_Å": "Ti 0.000 0.000 0.000; F 1.495 0.535 -0.758; F 0.514 0.114 1.687; F -1.087 1.206 -0.698; F -0.081 -1.627 -0.692; C -4.130 -1.322 1.155; C -3.322 -1.901 2.340; C -1.860 -1.716 1.927; O -1.890 -0.635 0.973; C -3.064 -0.852 0.163; H -4.797 -2.065 0.694; H -4.752 -0.477 1.483; H -3.547 -2.961 2.529; H -3.535 -1.346 3.265; H -1.185 -1.416 2.737; H -1.455 -2.611 1.423; H -2.828 -1.625 -0.590; H -3.289 0.094 -0.344"}}, {"species": "TiF4(thf)⁺", "spin": "doublet", "⟨S²⟩_in_ωB97M-V": 0.75, "starts_relaxed": {"by the learned potential": 23, "by DFT": 3}, "in_ωB97X-D3(BJ)": {"parts": [{"part": "Ti", "count": 1, "Hirshfeld_charge_e": 0.86, "Hirshfeld_spin": 0.0}, {"part": "F", "count": 2, "distances_Å": {"Ti–F": 1.727}, "Hirshfeld_charge_e": -0.18, "Hirshfeld_spin": 0.0}, {"part": "F", "count": 1, "distances_Å": {"Ti–F": 1.774}, "Hirshfeld_charge_e": -0.23, "Hirshfeld_spin": 0.0}, {"part": "F", "count": 1, "distances_Å": {"Ti–F": 1.751}, "Hirshfeld_charge_e": -0.21, "Hirshfeld_spin": 0.0}, {"part": "thf", "count": 1, "distances_Å": {"Ti–O": 4.131}, "Hirshfeld_charge_e": 0.94, "Hirshfeld_spin": 0.99}], "angles_degrees": {"F–Ti–F": [102, 110, 111, 112], "F–Ti–O": [39, 67, 108, 137]}, "zero_point_energy_eV": 3.405, "atoms_Å": "Ti 0.000 0.000 0.000; F 0.720 -1.108 -1.113; F 0.616 1.605 -0.174; F -1.762 0.002 -0.205; F 0.177 -0.568 1.647; C -4.891 -1.435 1.261; C -3.584 -2.093 1.729; C -2.993 -1.033 2.645; O -3.494 0.222 2.193; C -4.519 0.039 1.225; H -5.225 -1.793 0.278; H -5.709 -1.596 1.981; H -2.902 -2.276 0.885; H -3.743 -3.043 2.256; H -3.364 -1.077 3.697; H -1.895 -0.923 2.720; H -4.003 0.347 0.281; H -5.283 0.810 1.424"}}, {"species": "TiF4(thf)⁻", "spin": "doublet", "⟨S²⟩_in_ωB97M-V": 0.75, "starts_relaxed": {"by the learned potential": 23, "by DFT": 3}, "in_ωB97X-D3(BJ)": {"parts": [{"part": "Ti", "count": 1, "Hirshfeld_charge_e": 0.41, "Hirshfeld_spin": 0.9}, {"part": "F", "count": 2, "distances_Å": {"Ti–F": 1.876}, "Hirshfeld_charge_e": -0.34, "Hirshfeld_spin": 0.01}, {"part": "F", "count": 1, "distances_Å": {"Ti–F": 1.903}, "Hirshfeld_charge_e": -0.34, "Hirshfeld_spin": 0.03}, {"part": "F", "count": 1, "distances_Å": {"Ti–F": 1.882}, "Hirshfeld_charge_e": -0.38, "Hirshfeld_spin": 0.03}, {"part": "thf", "count": 1, "distances_Å": {"Ti–O": 2.445}, "Hirshfeld_charge_e": 0.0, "Hirshfeld_spin": 0.01}], "angles_degrees": {"F–Ti–F": [97, 99, 106, 108, 135], "F–Ti–O": [79, 80, 172]}, "zero_point_energy_eV": 3.464, "atoms_Å": "Ti 0.000 0.000 0.000; F -0.579 1.707 0.520; F -1.519 -1.012 -0.540; F 1.446 -0.659 -0.990; F 0.524 -0.606 1.703; C -1.961 -0.256 -3.444; C -2.704 0.870 -2.689; C -1.583 1.839 -2.297; O -0.418 1.027 -2.179; C -0.473 0.093 -3.257; H -2.228 -0.295 -4.513; H -2.184 -1.229 -2.987; H -3.171 0.463 -1.783; H -3.476 1.364 -3.301; H -1.725 2.340 -1.332; H -1.411 2.597 -3.089; H -0.059 0.579 -4.164; H 0.166 -0.755 -2.981"}}], "notes_on_the_results": {"doubts": ["The methods disagree on the spin of TiF3(thf)⁻: the triplet is lower in PBE0-D3(BJ) and B2GP-PLYP-D3(BJ), by up to 0.06 eV. The relaxed TiF3(thf)⁻ is taken as the singlet in every method."]}, "run_times": ["ωB97X-D3(BJ) relaxations of a neutral species, with its vibrations, and its single points in four functionals and with spin–orbit coupling, and its ions at that structure, its Hartree–Fock orbitals and its dipole in small fields, in PySCF, 2 runs (17 to 18 atoms): 1,455 to 1,766 s each on 8 vCPUs (AMD EPYC, Intel Xeon).", "search over the ions' shapes, conformers and spins, with the learned potential OrbMol-v2, 4 runs (5 to 18 atoms): 18 to 138 s each on 4 vCPUs (AMD EPYC).", "ωB97X-D3(BJ) relaxations of a cation, with its vibrations, and its single points in four functionals and with spin–orbit coupling, in PySCF, 2 runs (17 to 18 atoms): 1,277 to 2,069 s each on 8 vCPUs (AMD EPYC).", "ωB97X-D3(BJ) relaxations of an anion, with its vibrations, and its single points in four functionals and with spin–orbit coupling, in PySCF, 2 runs (17 to 18 atoms): 2,298 to 2,716 s each on 8 vCPUs (AMD EPYC).", "search over shapes, conformers and spins, with the learned potential OrbMol-v2 (17 atoms): 42 s on 4 vCPUs (Intel Xeon).", "ωB97X-D3(BJ) relaxations of an anion, with a single point in ωB97M-V, in PySCF (17 atoms): 202 s on 8 vCPUs (AMD EPYC).", "ωB97X-D3(BJ) relaxations of a neutral species, with its vibrations, and its single points in four functionals and with spin–orbit coupling, and its ions at that structure, its Hartree–Fock orbitals and its dipole in small fields, in PySCF, 3 runs (1 to 13 atoms): 14 to 667 s each on 4 vCPUs (AMD EPYC).", "ωB97X-D3(BJ) relaxations of a cation, with its vibrations, and its single points in four functionals and with spin–orbit coupling, in PySCF, 3 runs (1 to 13 atoms): 10 to 515 s each on 4 vCPUs (AMD EPYC).", "ωB97X-D3(BJ) relaxations of an anion, with its vibrations, and its single points in four functionals and with spin–orbit coupling, in PySCF, 2 runs (1 to 5 atoms): 13 to 554 s each on 4 vCPUs (AMD EPYC).", "ωB97X-D3(BJ) relaxations of an anion, in PySCF (13 atoms): 40 s on 4 vCPUs (Intel Xeon)."]}